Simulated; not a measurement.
{"formula": "Hg2GeSiAs4", "space_group": "I-4", "property": "point defect", "of": {"defect": "Si on Ge's site"}, "method": {"name": "r²SCAN+rVV10 supercell at one k-point, searched from several starting structures in PBEsol, corrected for its size, and set against HSE06's band edges", "program": "VASP 6.6.1, with our DFT code for the band edges and the permittivity, and pydefect 0.10.1 for the correction", "known_error": "This sort of defect wasn't checked systematically, but donors' levels deeper than 0.1 eV were 0.4 eV from measured ones on average, and anion vacancies' 0.6 eV; formation energies were 0.5 eV off for Schottky and Frenkel pairs, nearly all in halides, and a like calculation of neutral oxygen vacancies was 0.8 eV off; those tests had no host whose gap r²SCAN closes."}, "notes": ["An electron that might trap itself beside it wasn't sought. Only the nearest neighbours are listed, so longer bonds may be left out."], "caution": "Some of these results are doubtful; see the notes after them.", "values": {"host_band_gap_eV": 0.09, "stable_charges": [0], "transition_levels": [], "formation_energy_with_fermi_level_at_valence_band_top_eV": {"0": -0.02}, "formation_energy_with_fermi_level_in_mid_gap_eV": -0.02, "growth_for_these_energies": {"favours_the_defect": "most", "chemical_potentials_from_elements_at_0_K_eV": {"Si": -0.31, "Ge": -0.18}, "in_equilibrium_with": ["the phases into which the crystal would decompose, in its place", "solid GeAs₂ from the Materials Project", "solid SiAs₂ from the Materials Project"]}}, "structure": {"cell": {"a": 5.916, "c": 11.156}, "sites": [["Hg", "2a", 0, 0, 0], ["Hg", "2c", 0, 0.5, 0.25], ["Ge", "2b", 0, 0, 0.5], ["Si", "2d", 0, 0.5, 0.75], ["As", "8g", 0.2171, 0.2558, 0.6277]], "relaxed_in": "r²SCAN+rVV10", "starting_structure": "a calculated one from the Open Quantum Materials Database"}, "ground_state": {"method": "r²SCAN+rVV10", "program": "our DFT code", "energy_above_hull_meV_per_atom": 47, "magnetic_order": "none"}, "notes_on_the_results": {"notes": ["Charges from +2 to −2 were calculated, in a supercell of 48 atoms whose images lie 10.9 Å apart. There, at one mean-value k-point, away from Γ, VASP relaxed 16 defect structures with PBEsol, and then, with r²SCAN+rVV10, the best at each charge that the defect held. A relaxation stops, often at its first step in the second functional, once it is predicted to gain under 4 meV more in the first or 8 meV in the second, and that gain is counted. One that runs out of steps may have up to 50 meV left. The size correction (after Kumagai and Oba) uses a static permittivity of 24, from our DFT code's perturbation theory with r²SCAN. That functional gives this crystal next to no gap, so the permittivity is a rough one, from a coarse k-mesh that avoids the points of high symmetry.", "Aligned by the mean electrostatic potential, HSE06's valence-band top lies 0.12 eV below r²SCAN+rVV10's, and its conduction-band bottom 0.05 eV below r²SCAN+rVV10's, whose gap is 0.02 eV with the supercell's settings. Since its bands meet or nearly do, r²SCAN+rVV10's edges needn't be the same states as HSE06's, so whatever rests on them is rough. Spin–orbit coupling is left out, and may narrow that gap by up to a few tenths of an eV. Unless it is said below, a deep level stays put while those edges move, so its depth changes by that edge's shift.", "The defect is neutral at every Fermi level, with no level in the gap.", "At a charge of 0, it has 4 As at 2.37 Å, where Ge had 4 As at 2.44 Å.", "These energies put the crystal 47 meV per atom above its competing phases of other formulas, so it is taken as level with them, which narrows the chemical potentials' range or fixes them.", "With the Fermi level at the valence-band top, the formation energy is 1.25 eV at a charge of +2. By these runs that charge is never stable, and in a larger cell the defect may not keep it.", "When neutral it costs about nothing, so it mixes freely with the host.", "The remaining notes are on the crystal's structure and ground state.", "The ground state's bands, in r²SCAN+rVV10, touch or overlap only slightly, and that functional can close a real gap."]}, "run_times": {"this_property": ["Our DFT code, r²SCAN single point, 2 runs (8 atoms): 8 s (4×4×4 k-mesh) and 14 s (200 k-points) on 4 vCPUs (AMD EPYC).", "Our DFT code, r²SCAN single point with band energies, 5 runs (8 atoms): from 7 s (5×5×5 k-mesh, bands at 4 k-points) to 30 s (128 k-points, bands at 98 k-points) on 4 vCPUs (AMD EPYC), summing to 80 s.", "Our DFT code, r²SCAN single point with band energies (8 atoms, 128 k-points, bands at 545 k-points): 30 s on 16 vCPUs (AMD EPYC).", "Our DFT code, HSE06 single point with band energies, 4 runs (8 atoms, 75 k-points, bands at 3 k-points): 66 s to 1.8 min each on 16 vCPUs (AMD EPYC), summing to 5.3 min.", "Our DFT code, r²SCAN DFPT permittivity and Born charges with their ground state (8 atoms, 4×4×4 k-mesh): 3.0 min on 16 vCPUs (AMD EPYC).", "Our DFT code, r²SCAN DFPT Γ-point phonons with their ground state (8 atoms, 4×4×4 k-mesh): 11 min on 16 vCPUs (AMD EPYC).", "pydefect, finite-size charge corrections, 14 runs: 2 to 3 s each on 4 vCPUs (AMD EPYC), summing to 32 s.", "Its runs, timed or not, include those on the perfect crystal, and any on an element, but not those behind its hull of competing phases."]}}